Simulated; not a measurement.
{"formula": "Au6Zn8Sn", "space_group": "R-3", "property": "Mössbauer parameters", "of": {"nucleus": "119Sn"}, "method": {"name": "r²SCAN", "program": "dft", "known_error": "In our tests its isomer shifts missed 27 measured ones by 0.12 mm/s on average, and its splittings were typically a quarter off, and too large for tin(II)."}, "notes": ["The parameters are for atoms at rest. Velocities are for the γ ray of 23.87 keV. The splitting has the sign of eQVzz, for the excited level's tabulated quadrupole moment Q of −132 mb (Stone, IAEA, INDC(NDS)-0833, 2021).", "The isomer shift is against CaSnO₃ or SnO₂, from the density at the nucleus by a straight line that is fitted to the measured shifts of 27 sites. How well it ranks similar crystals hasn't been tested.", "Spin–orbit coupling is left out, which can move the gradients at and beside Au and Sn. In our tests it moved some heavy elements' by next to nothing, and Bi's in Bi₂Se₃ by over half."], "values": {"sites": {"Sn": {"isomer_shift_mm_per_s": 1.94, "quadrupole_splitting_mm_per_s": -1.18, "Vzz_1e21_V_per_m2": 14.2, "asymmetry": 0, "Vzz_axis": "along c"}}}, "structure": {"cell": {"a": 7.568, "c": 16.211}, "sites": [["Au", "18f", 0.0003, 0.3476, 0.9418], ["Zn", "6c", 0, 0, 0.3338], ["Zn", "18f", 0.0019, 0.6704, 0.8815], ["Sn", "3a", 0, 0, 0]], "relaxed_in": "r²SCAN", "starting_structure": "a calculated one from the Alexandria database"}, "ground_state": {"method": "r²SCAN", "program": "dft", "energy_above_hull_meV_per_atom": 28, "magnetic_order": "none"}, "notes_on_the_results": {"notes": ["By Löwdin's projections, Sn's valence shell holds 1.70 s and 3.43 p electrons, of which the p orbital along the axis of Vzz holds 1.03 electrons, and the two across it 1.20 each on average. These counts move charge from anions to cations, so they compare only between sites with like neighbours, and to about 0.03 electron. In our tests an imbalance of under 0.2 electron followed the gradient poorly. In a few test crystals an s electron was worth about +3.6 mm/s of shift, and a p electron −0.4."]}, "run_times": {"this_property": ["r²SCAN single point with electric field gradients, 2 runs (15 atoms): 20 s (324 k-points) and 37 s (9×9×9 k-mesh) on 16 vCPUs (Intel Xeon).", "r²SCAN single point (15 atoms, 324 k-points): 14 s on 16 vCPUs (AMD EPYC).", "Together these used 19 vCPU-minutes."]}}